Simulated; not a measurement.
{"formula": "LaSiAs3", "space_group": "Pna2_1", "property": "orbital make-up of the electronic states", "method": {"name": "r²SCAN, with Löwdin's projections of the states", "program": "our DFT code", "known_error": "In our tests on 61 crystals, our DFT code and VASP agreed within 0.05 eV on a centre and 1 point on a share nine times in ten, but another choice of orbitals often changes a share by 10 to 60% of itself, and typically moves a centre by 0.1 eV, or by 0.3 for an early metal's d and 0.7 for a metal's p."}, "notes": ["Our DFT code projects the states on free atoms' orbitals, made orthogonal by Löwdin's method, and our own script averages over energy, so counts and shares are approximate.", "A shell's centre is the mean energy of the middle 80% of its filled states, over all its element's atoms, and its marks are the means around their 10% and 90% points. Its count includes its share of the bonds, so a formally empty shell has one too.", "Energies are from the valence-band top, and states are counted down to −12 eV, or −17 for La 5d, Si 3p, As 4s and As 4p. A shell may have gaps between its marks, so its centre is a mean and needn't be a level. Weight in a distant band can pull a mark far out, and the centre too.", "The shares of the highest filled and the lowest empty state are means over any states that are degenerate with them. Those within 0.3 eV can differ, since a flatter band nearby can outweigh that state.", "The rest of the states lies in shells that aren't named, such as most elements' outer s, or in no orbital, as between the atoms. Most metals' empty p shells aren't projected on, so their neighbours' counts and shares take in part of that weight.", "The d shell of La is wide enough to take in part of the neighbours' states, so its weight in the filled states can be too high.", "The f shell of La is empty in the free atom, so its count is mixed in from other states, and its weight in the filled states depends much on the projection.", "r²SCAN puts the empty f levels of La too low, so their share of the lowest empty states can be too high."], "caution": "The crystal's structure or ground state is in some doubt; see the notes after the results.", "structure": {"cell": {"a": 6.126, "b": 26.546, "c": 5.998}, "sites": [["La", "4a", 0.0185, 0.091, 0.0006], ["La", "4a", 0.0192, 0.4026, 0.5], ["Si", "4a", 0.0642, 0.7942, 0.0808], ["Si", "4a", 0.1101, 0.2916, 0.0789], ["As", "4a", 0.0128, 0.3736, 0.998], ["As", "4a", 0.0234, 0.7888, 0.4718], ["As", "4a", 0.0227, 0.1233, 0.4979], ["As", "4a", 0.0714, 0.2851, 0.4704], ["As", "4a", 0.1993, 0.5021, 0.2139], ["As", "4a", 0.2011, 0.5021, 0.7936]], "relaxed_in": "r²SCAN", "starting_structure": "a calculated one from the Materials Project"}, "values": {"filled_shells": {"La 5d": {"electrons_per_atom": 1.9, "centre_eV": -2.6, "lower_mark_eV": null, "upper_mark_eV": -0.8}, "La 4f": {"electrons_per_atom": 0.2, "centre_eV": -1.41, "lower_mark_eV": -4.9, "upper_mark_eV": -0.4}, "Si 3p": {"electrons_per_atom": 2.4, "centre_eV": null, "lower_mark_eV": null, "upper_mark_eV": -1.8}, "As 4s": {"electrons_per_atom": 1.6, "centre_eV": -10.62, "lower_mark_eV": -13.0, "upper_mark_eV": -5.7}, "As 4p": {"electrons_per_atom": 3.6, "centre_eV": -2.69, "lower_mark_eV": -6.7, "upper_mark_eV": -0.9}}, "shares_within_0.3_eV_of_the_valence_band_top_percent": {"As 4p": 75, "La 5d": 12, "La 4f": 7, "Si 3p": 1, "the rest": 3}, "shares_within_0.3_eV_of_the_conduction_band_bottom_percent": {"As 4p": 64, "La 5d": 14, "As 4s": 10, "La 4f": 5, "Si 3p": 1, "the rest": 6}, "shares_of_the_highest_filled_state_percent": {"As 4p": 84, "La 4f": 9, "La 5d": 3, "Si 3p": 1, "the rest": 3}, "shares_of_the_lowest_empty_state_percent": {"As 4p": 66, "La 5d": 12, "As 4s": 11, "La 4f": 4, "Si 3p": 1, "the rest": 5}}, "ground_state": {"method": "r²SCAN", "program": "our DFT code", "energy_above_hull_meV_per_atom": 5, "magnetic_order": "none"}, "notes_on_the_results": {"notes": ["Part of Si 3p lies far down, among the s bands, which pull its lower mark down to −11.5 eV, and can pull its centre too, which comes out at −5.06 eV, so neither is given as a value.", "Part of La 5d lies far down, among the s bands, which pull its lower mark down to −9.4 eV, so that isn't given as a value.", "The remaining notes are on the crystal's structure and ground state.", "Learned potentials relaxed some other structures of this formula and put them higher, and DFT didn't calculate them, so one may still be lower.", "In r²SCAN, a gap as narrow as this crystal's is often half the real one, or less."]}, "run_times": {"this_property": ["Our DFT code, r²SCAN single point with density of states (40 atoms, 75 k-points, 270-point k-mesh for the density of states): 7.4 min on 16 vCPUs (AMD EPYC)."]}}